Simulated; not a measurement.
{"step": "Hf(NH3)Cl4* → Hf(HCl)(NH2)Cl3*", "face": "HfN(100)", "about": "Part of a network of reactions for the thermal atomic layer deposition of HfN on itself. The slab was cut from the crystal at rev-vdW-DF2's lattice (a = 4.529 Å), and is 6.9 Å thick, with its lowest 50% of atoms held and Hf and N outermost. In rev-vdW-DF2 it had the lowest surface energy of 6 endings with the film's own formula, of 6 low-index faces that aren't polar, each in its smallest cell. In rev-vdW-DF2's tests of this slab with Cl, CO and an adatom, a finer k-mesh than the energies' moved an energy of adsorption by up to 0.02 eV (1.1%), a wider cell (where the site was the same) by 0.01 eV (0.6%), and more held layers by 0.07 eV (3.0%), where the percentages are of those energies' mean size. Its low work function can bring the program's warning of density in the vacuum, but 7.5 Å more vacuum moved the energies of NH₃, NH₂ and Br by at most 0.001 eV (0.1% of their binding). Vibrations are taken on a rigid slab, so by the reduced mass the stretch of a bond to one of its N, other than H's, can be a quarter or more too low.", "method": "Plane-wave PAW DFT in our DFT code. rev-vdW-DF2 made the structures and vibrations, from starts that learned potentials proposed, and r²SCAN+rVV10, optB88-vdW and RPBE are single points on those structures. optB88-vdW is close kin to rev-vdW-DF2, so their agreement shows little, and RPBE has no dispersion, so it binds large fragments too weakly. A star marks what is adsorbed. Each fragment is alone in its cell on a clean face, where a film that grows is crowded and rough. Energies are electronic, with no zero-point energy unless they say so. The slab is Hf40N40, with its lowest 40 atoms held, in a cell of 1.03 nm² by 25 Å, with a dipole correction. Its k-mesh is 2×2 shifted for structures and 3×3 for energies, which are extrapolated from a Gaussian smearing of 0.2 eV. Each energy had a search for lower electronic states. rev-vdW-DF2's also tested for a magnet, and the other methods have spin only where it found one. Wavenumbers are with the slab held still, so by the reduced mass the stretch of a bond to one of its atoms is too low, by up to about half where that atom is much the lighter. Reactants and products are each at their lowest found, and apart, from runs that aren't among those timed here. Atoms count as bonded within 1.22 times the sum of their covalent radii plus 0.1 Å, and hollows of different stacking aren't told apart.", "search": "The learned potential PET-MAD began 18 scans and 40 guesses with the bonds half made, and refined the lowest, which it also tried at 24 other places. Another learned potential climbed from 32 copies of the lowest tops. DFT tried 1 of the lowest paths, and a lower one may exist. Moves between sites and conformers are taken to be faster than the step. One calculator jumped between all these structures, which is the likely cause of any warning on its trajectory's energy.", "known_errors": ["Against 15 barriers of small molecules on Ru, Rh, Ir and NiAl, derived from measurements (three are those of functionals that match molecular beams, one of them RPBE), the mean absolute error was 0.41 eV (46% of the mean size) in rev-vdW-DF2, 0.50 (55%) in r²SCAN+rVV10, 0.35 (39%) in optB88-vdW and 0.16 (18%) in RPBE. On average rev-vdW-DF2 put the 7 from the gas 0.56 eV (77%) too low, the 5 splittings on the surface 0.29 eV (31%) too low and the 3 recombinations 0.28 eV (22%) too high. In rev-vdW-DF2, 29 differences between them of over 0.2 eV (0.87 on average) were 58% off, and 86% had the right sign. So rev-vdW-DF2 missed our pass mark (0.2 eV and 25%, with differences under 50% off and 85% right in sign). RPBE met it. Trends between faces are barely tested. No measured case had a halogen, a precursor or a large ligand, or was on Mo or a silicide.", "In all 26 whole reactions that were checked against tabulated enthalpies (of metal halides, carbonyls and RuO₄), all four methods put the way from the gaseous precursor to the film too far uphill, by a mean 1.6 to 1.9 eV a molecule (47% to 57% of the mean size). Their spread doesn't show this error, and how it's shared among the steps is unknown.", "A random 162 steps were searched again on PET-MAD alone, about three times as hard and from another seed. In rev-vdW-DF2 its top was over 0.1 eV lower (about 14% of a typical barrier) in 24, and that much higher in 11. Only 10 of the lower ones were converged saddles that lead to the products, and those were at most 0.5 eV lower.", "As a test of the program alone, VASP made r²SCAN+rVV10 single points on the same structures for 1099 steps of smaller fragments without spin. Its barriers differed from our DFT code's by a mean 0.004 eV (0.6% of their mean size), and by at most 0.03."], "outcome": "The top is a saddle that was converged on DFT's forces, with a negative curvature along its mode. DFT relaxations from its two sides gave the structures before and after it. Those could stop at 0.05 eV/Å, so either may be a shelf and no true minimum.", "top_above_the_reactants_eV": {"rev-vdW-DF2": 1.62, "r²SCAN+rVV10": 1.73, "optB88-vdW": 1.64, "RPBE": 1.64, "range": "0.11 eV, 7% of their mean size (0.11 eV without RPBE)"}, "reaction_energy_eV": {"rev-vdW-DF2": 1.54, "r²SCAN+rVV10": 1.64, "optB88-vdW": 1.56, "RPBE": 1.54, "range": "0.10 eV, 6% of their mean size (0.10 eV without RPBE)", "signs": "agree"}, "rates": {"about": "By transition-state theory, at kT/h over the highest in free energy of the top and the two sides, with no tunnelling, diffusion or count of equivalent paths. Where two fragments meet, a constant is per site, and is to be multiplied by both coverages. The adsorbate's atoms vibrate harmonically on a rigid slab, with imaginary modes and those under 50 cm⁻¹ raised to that, which understates the entropy of what is loosely bound.", "°C": [200, 300, 400], "forward": {"rev-vdW-DF2_zero_point_change_to_the_top_eV": -0.16, "rev-vdW-DF2_prefactor_over_the_top_at_300_°C_per_s": "1.8e+12", "log10_rate_constant_per_s": {"rev-vdW-DF2": [-3.4, -0.6, 1.3], "r²SCAN+rVV10": [-4.5, -1.6, 0.5], "optB88-vdW": [-3.6, -0.8, 1.2], "RPBE": [-3.6, -0.8, 1.2], "range": [1.1, 1.0, 0.8], "range_without_RPBE": [1.1, 1.0, 0.8]}}, "backward": {"rev-vdW-DF2_zero_point_change_to_the_top_eV": -0.01, "rev-vdW-DF2_prefactor_over_the_top_at_300_°C_per_s": "1.1e+12", "log10_rate_constant_per_s": {"rev-vdW-DF2": [11.3, 11.5, 11.5], "r²SCAN+rVV10": [11.2, 11.4, 11.5], "optB88-vdW": [11.2, 11.4, 11.5], "RPBE": [11.1, 11.2, 11.4], "range": [0.2, 0.3, 0.1], "range_without_RPBE": [0.1, 0.1, 0.0]}}}, "in_rev-vdW-DF2": {"apart": {"Hf(NH3)Cl4*": "Hf to 4 Hf and 1 N; Cl to 1 Hf (×4)", "Hf(HCl)(NH2)Cl3*": "Hf to 4 Hf and 1 N; Cl to 1 Hf (×3); N to 1 Hf"}, "along_the_path": {"before": {"eV_against_the_top_on_the_structures_mesh": -0.51, "parting_N6–H8_Å": 1.05, "forming_Cl5–H8_Å": 2.14, "bonded": "Hf to 4 Hf and 1 N; Cl to 1 Hf (×3); N to 1 Hf"}, "top": {"eV_against_the_top_on_the_structures_mesh": 0.0, "parting_N6–H8_Å": 2.12, "forming_Cl5–H8_Å": 1.32, "bonded": "Hf to 4 Hf and 1 N; Cl to 1 Hf (×3); N to 1 Hf"}, "after": {"eV_against_the_top_on_the_structures_mesh": -0.02, "parting_N6–H8_Å": 3.01, "forming_Cl5–H8_Å": 1.3, "bonded": "Hf to 4 Hf and 1 N; Cl to 1 Hf (×3); N to 1 Hf"}}, "at_the_top": {"bonds_to_the_slab_Å": {"Hf1–N(s)": [2.13], "Hf1–Hf(s)": [3.16, 3.17, 3.18, 3.18], "Cl2–Hf(s)": [2.62], "Cl3–Hf(s)": [2.6], "Cl4–Hf(s)": [2.6], "N6–Hf(s)": [2.33]}, "own_bonds_Å": {"Hf1–Cl2": 2.52, "Hf1–Cl3": 2.51, "Hf1–Cl4": 2.51, "Hf1–Cl5": 2.9, "Hf1–N6": 2.22, "N6–H7": 1.03, "Cl5–H8": 1.32, "N6–H9": 1.03}, "bader_charge_e": -0.86, "bader_charges_e": {"Hf1": 1.93, "Cl2": -0.72, "Cl3": -0.71, "Cl4": -0.71, "Cl5": -0.33, "N6": -1.31, "H7": 0.34, "H8": 0.31, "H9": 0.34}, "work_function_eV": {"clean": 2.87, "with_it": 3.23}, "d_band_centre_of_the_bonded_atoms_when_clean_eV": 1.44, "largest_move_of_a_slab_atom_Å": 0.14, "wavenumbers_cm-1": "68i 53 67 74 85 97 114 117 158 161 182 198 201 209 263 270 280 347 370 454 534 673 723 1472 2496 3318 3397", "structure_Å": "Hf1 0.00 0.00 2.17; Cl2 2.23 -1.11 2.59; Cl3 1.04 2.25 2.57; Cl4 -1.17 -2.19 2.57; Cl5 -0.38 0.19 5.04; N6 -1.98 0.99 2.33; H7 -2.82 0.48 2.63; H8 -1.38 0.68 4.33; H9 -2.08 1.96 2.63; Hf(s) -1.03 -2.06 -0.03; Hf(s) 1.03 2.06 -0.03; Hf(s) -2.05 1.03 0.00; Hf(s) 2.05 -1.03 -0.02; N(s) -0.01 0.00 0.04"}}, "run_times": ["a search for a fragment's poses with the learned potential PET-MAD (89 atoms): 410 s on 16 vCPUs (AMD EPYC).", "a search for a step's saddles with the learned potential PET-MAD (89 atoms): 2,183 s on 16 vCPUs (AMD EPYC).", "rev-vdW-DF2 search for a saddle and its ends in our DFT code, with the learned potential PET-MAD choosing the steps (89 atoms): 826 s on 16 vCPUs (AMD EPYC).", "rev-vdW-DF2 relaxation of a slab in our DFT code (80 atoms): 41 s on 16 vCPUs (AMD EPYC).", "rev-vdW-DF2 single point on a slab in our DFT code, with a search for lower electronic states, 3 runs (80 to 89 atoms): 50 to 789 s each on 16 vCPUs (AMD EPYC, Intel Xeon).", "r²SCAN+rVV10 single point on a slab in our DFT code, with a search for lower electronic states, 2 runs (80 to 89 atoms): 185 to 239 s each on 16 vCPUs (AMD EPYC).", "optB88-vdW single point on a slab in our DFT code, with a search for lower electronic states, 2 runs (80 to 89 atoms): 68 to 157 s each on 16 vCPUs (AMD EPYC, Intel Xeon).", "RPBE single point on a slab in our DFT code, with a search for lower electronic states, 2 runs (80 to 89 atoms): 60 to 229 s each on 16 vCPUs (AMD EPYC, Intel Xeon).", "searches for saddles and their ends with a learned potential, and not DFT (89 atoms): 27 s on one shared H100.", "rev-vdW-DF2 force constants of an adsorbate by finite differences in our DFT code, 2 runs (89 atoms): 611 to 634 s each on 16 vCPUs (AMD EPYC)."]}